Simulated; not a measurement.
{"formula": "CeNpSe2S", "space_group": "Cmcm", "property": "band gap", "method": {"name": "HSE06, without phonons or spin–orbit coupling", "program": "dft", "known_error": "We have no test on such magnets, and in our tests on four magnetic dioxides of actinides HSE06 missed the measured gap by 0.3 eV on average."}, "notes": ["The least direct gap is taken within one spin.", "HSE06 with spin–orbit coupling isn't set up here for magnets.", "Spin–orbit coupling, which is left out, splits a partly filled f shell, and may change this gap markedly.", "Coordinates of k are in the reciprocal axes of the conventional cell.", "The remaining notes are on the crystal's structure and ground state.", "r²SCAN leaves the 4f electron of trivalent Ce at the Fermi level, which can make an insulator a metal. A partly filled 4f shell has several states in r²SCAN, and a calculation can end in one that is up to 0.1 eV per atom above the lowest.", "A partly filled 5f shell has several states in r²SCAN, and a calculation can end in one that is up to 0.1 eV per atom above the lowest, with another gap and another ranking of the magnetic orders.", "The ground state's moments on neptunium are the spins alone, without the orbital moments that spin–orbit coupling brings. The real moments on neptunium, and their order, may be quite different, or they may vanish.", "r²SCAN puts the filled 5f levels of neptunium too high and the empty ones too low, which can close a gap, and then makes its magnetic order unreliable.", "r²SCAN+rVV10 can give a metal moments that are too large, or that the real one lacks, and can choose the wrong order."], "caution": "The crystal's structure or ground state is in some doubt; see the notes after the results.", "values": {"band_gap_eV": 0.4, "gap_type": "indirect", "valence_top_at": "Γ", "conduction_bottom_at": "zone-boundary point k = (0, 1, 0)", "least_direct_gap_eV": 0.85, "least_direct_gap_at": "zone-boundary point k = (0, 1, 0)", "band_gap_with_spin_orbit_eV": null}, "structure": {"cell": {"a": 4.128, "b": 13.396, "c": 9.705}, "sites": [["Ce", "4c", 0, 0.2617, 0.25], ["Np", "4a", 0, 0, 0], ["Se", "8f", 0, 0.3538, 0.5667], ["S", "4c", 0, 0.9055, 0.25]], "relaxed_in": "r²SCAN+rVV10", "starting_structure": "a calculated one from the Alexandria database"}, "ground_state": {"method": "r²SCAN+rVV10", "program": "dft", "energy_above_hull_meV_per_atom": 14, "band_gap_eV": 0.0, "band_gap_with_spin_orbit_eV": 0.0, "magnetic_order": "ferromagnetic"}, "notes_on_the_results": {"notes": ["Both edges belong to the majority spin.", "The remaining notes are on the crystal's structure and ground state.", "The ground state's bands, in r²SCAN+rVV10, touch or overlap only slightly, and that functional can close a real gap.", "Spin–orbit coupling takes the ground state's density of states at the Fermi level from 0.05 to 0.10 per eV per atom."]}, "run_times": {"this_property": ["HSE06 single point with band energies, 2 runs (10 atoms, 81 k-points, spin-polarised): 16 min (bands at 6 k-points) and 31 min (bands at 5 k-points) on 16 vCPUs (Intel Xeon).", "HSE06 single point with band energies (10 atoms, 81 k-points, bands at 6 k-points, spin-polarised): 19 min on 32 vCPUs (Intel Xeon).", "PBEsol+U single point, 2 runs (10 atoms, 12 k-points, spin-polarised): 24 s to 2.2 min each on 4 vCPUs (Intel Xeon).", "PBEsol+U search for the lowest filling of the orbitals (10 atoms, 12 k-points, spin-polarised, light settings): 5.3 min on 4 vCPUs (Intel Xeon).", "Together these used 23 vCPU-hours."]}}